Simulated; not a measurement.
{"series": "Capture at the (+3/+2) level of W_In in crystalline InGaZnO₄, with Ga and Zn ordered in rows, alone and with a neighbouring defect", "what_changes": "the neighbour", "about": "These values are gathered from the members' own records, and the series may have further members that aren't given here. A pair of members is compared in the methods that have both. The methods disagree on it if two put it in opposite orders, each by more than any stated margin, and it's otherwise too close to tell if one is within that margin. Signs are counted likewise. A percentage is null where the mean size is within the margin. Agreement between methods doesn't show that they're right.", "quantities": [{"quantity": "the level above the valence band, in eV", "methods_and_checks": ["DFT, in supercells of 120 to 224 sites, with the screened hybrid HSE06, r²SCAN with 1/ε∞ of exact exchange (DD-r²SCAN), the middle-range hybrid HISS and plain r²SCAN. Each has its own band edges and its own curves, along the line between the two charges' minima. A small v is a vacancy. HSE06's levels passed their lab check, missing 55 measured ones, mostly in Si, Ge and GaN, by 0.13 eV on average (10% of the gap), while HISS's and r²SCAN's failed it. HSE06's differences within a host missed by 0.14 eV, nearly their own mean size, its only three in oxides were about 0.4 eV too shallow, and no gate oxide or silicon nitride was checked."], "members": [{"member": "W_In", "note": "It lies on site 2 of In's 2 kinds (6 O at a mean 2.19 Å in the crystal).", "HSE06": 2.06, "DD-r²SCAN": 2.49, "HISS": 2.42, "r²SCAN": 1.26}, {"member": "W_In–H_i", "note": "It lies on site 1 of In's 2 kinds (6 O at a mean 2.19 Å in the crystal). Its own record has further notes.", "HSE06": 2.44, "DD-r²SCAN": 2.83, "HISS": 2.84, "r²SCAN": 1.57}, {"member": "F_O–W_In", "note": "It lies on site 1 of In's 2 kinds (6 O at a mean 2.19 Å in the crystal) and site 2 of O's 4 kinds (1 Ga and 3 In at a mean 2.15 Å in the crystal). Its own record has further notes.", "HSE06": 2.45, "DD-r²SCAN": 2.85, "HISS": 2.85, "r²SCAN": 1.56}, {"member": "Mg_Zn–W_In", "note": "It lies on site 2 of In's 2 kinds (6 O at a mean 2.19 Å in the crystal). Its own record has further notes.", "HSE06": 2.1, "DD-r²SCAN": 2.53, "HISS": 2.44, "r²SCAN": 1.29}, {"member": "Ga_Zn–W_In", "note": "It lies on site 1 of In's 2 kinds (6 O at a mean 2.19 Å in the crystal). Its own record has further notes.", "HSE06": 2.35, "DD-r²SCAN": 2.8, "HISS": 2.77, "r²SCAN": 1.53}, {"member": "Sn_Ga–W_In", "note": "It lies on site 1 of In's 2 kinds (6 O at a mean 2.19 Å in the crystal). Its own record has further notes. The search for starts, in HSE06 or r²SCAN, met a state well under its own lowest Sn_Ga–W_In(+3), at this charge or another, in which the host had rearranged further or another defect had formed. That state wasn't taken as a start.", "HSE06": 2.35, "DD-r²SCAN": 2.73, "HISS": 2.73, "r²SCAN": 1.48}], "agreement": {"margin": 0.03, "all methods": {"on_each_member's_sign": {"agree": 6, "disagree": 0}, "on_each_pair's_order": {"agree": 10, "disagree": 0, "too_close_to_tell": 5}}, "DD-r²SCAN against HSE06": {"on_each_member's_sign": {"agree": 6, "disagree": 0}, "on_each_pair's_order": {"agree": 12, "disagree": 0, "too_close_to_tell": 3}, "mean_difference": 0.413, "mean_absolute_difference_as_percent_of_the_mean_size": 18.0, "mean_absolute_difference_in_changes_between_members_as_percent_of_their_mean_size": 16.8}, "HISS against HSE06": {"on_each_member's_sign": {"agree": 6, "disagree": 0}, "on_each_pair's_order": {"agree": 12, "disagree": 0, "too_close_to_tell": 3}, "mean_difference": 0.383, "mean_absolute_difference_as_percent_of_the_mean_size": 16.7, "mean_absolute_difference_in_changes_between_members_as_percent_of_their_mean_size": 18.2}, "r²SCAN against HSE06": {"on_each_member's_sign": {"agree": 6, "disagree": 0}, "on_each_pair's_order": {"agree": 11, "disagree": 0, "too_close_to_tell": 4}, "mean_difference": -0.843, "mean_absolute_difference_as_percent_of_the_mean_size": 36.8, "mean_absolute_difference_in_changes_between_members_as_percent_of_their_mean_size": 22.9}}}, {"quantity": "the mean of the two charges' relaxation energies, in eV", "methods_and_checks": ["DFT, in supercells of 120 to 224 sites, with the screened hybrid HSE06, r²SCAN with 1/ε∞ of exact exchange (DD-r²SCAN), the middle-range hybrid HISS and plain r²SCAN. Each has its own band edges and its own curves, along the line between the two charges' minima. A small v is a vacancy. These missed their lab check: 20 in HSE06, mostly in GaN, were too large by 0.17 eV on average (53% of their mean), as an offset and not a factor, though changes within a host were good to 28%."], "members": [{"member": "W_In", "note": "It lies on site 2 of In's 2 kinds (6 O at a mean 2.19 Å in the crystal). r²SCAN's rests on an extended curve.", "HSE06": 1.13, "DD-r²SCAN": 1.21, "HISS": 1.26, "r²SCAN": 0.93}, {"member": "W_In–H_i", "note": "It lies on site 1 of In's 2 kinds (6 O at a mean 2.19 Å in the crystal). Its own record has further notes. HSE06's and r²SCAN's rest on an extended curve.", "HSE06": 0.9, "DD-r²SCAN": 0.97, "HISS": 1.01, "r²SCAN": 0.74}, {"member": "F_O–W_In", "note": "It lies on site 1 of In's 2 kinds (6 O at a mean 2.19 Å in the crystal) and site 2 of O's 4 kinds (1 Ga and 3 In at a mean 2.15 Å in the crystal). Its own record has further notes. HSE06's and r²SCAN's rest on an extended curve.", "HSE06": 1.04, "DD-r²SCAN": 1.15, "HISS": 1.22, "r²SCAN": 0.9}, {"member": "Mg_Zn–W_In", "note": "It lies on site 2 of In's 2 kinds (6 O at a mean 2.19 Å in the crystal). Its own record has further notes. In r²SCAN the relaxation energy of Mg_Zn–W_In(+2) is from a calculated point that the curves leave out, where the carrier has partly spread.", "HSE06": 1.14, "DD-r²SCAN": 1.23, "HISS": 1.28}, {"member": "Ga_Zn–W_In", "note": "It lies on site 1 of In's 2 kinds (6 O at a mean 2.19 Å in the crystal). Its own record has further notes. HSE06's and r²SCAN's rest on an extended curve.", "DD-r²SCAN": 1.04, "HISS": 1.11, "r²SCAN": 0.8}, {"member": "Sn_Ga–W_In", "note": "It lies on site 1 of In's 2 kinds (6 O at a mean 2.19 Å in the crystal). Its own record has further notes. HSE06's and r²SCAN's rest on an extended curve.", "HSE06": 0.95, "DD-r²SCAN": 1.04, "HISS": 1.08}]}, {"quantity": "the classical barrier to capturing an electron, in eV, where the level is in the gap and the curves give one under 2.5", "methods_and_checks": ["DFT, in supercells of 120 to 224 sites, with the screened hybrid HSE06, r²SCAN with 1/ε∞ of exact exchange (DD-r²SCAN), the middle-range hybrid HISS and plain r²SCAN. Each has its own band edges and its own curves, along the line between the two charges' minima. A small v is a vacancy. These missed their lab check: half of 16 in HSE06 were 0.12 to 2.3 eV where the measured activation energy is under 0.09, so a high one doesn't show that the real capture is slow."], "members": [{"member": "W_In", "note": "It lies on site 2 of In's 2 kinds (6 O at a mean 2.19 Å in the crystal). DD-r²SCAN's and r²SCAN's rest on an extended curve.", "HSE06": 0.02, "DD-r²SCAN": 0.04, "HISS": 0.03, "r²SCAN": 0.07}, {"member": "W_In–H_i", "note": "It lies on site 1 of In's 2 kinds (6 O at a mean 2.19 Å in the crystal). Its own record has further notes. HSE06's, DD-r²SCAN's, HISS's and r²SCAN's rest on an extended curve.", "HSE06": 0.03, "DD-r²SCAN": 0.02, "HISS": 0.01, "r²SCAN": 0.08}, {"member": "F_O–W_In", "note": "It lies on site 1 of In's 2 kinds (6 O at a mean 2.19 Å in the crystal) and site 2 of O's 4 kinds (1 Ga and 3 In at a mean 2.15 Å in the crystal). Its own record has further notes. HSE06's, DD-r²SCAN's and r²SCAN's rest on an extended curve.", "HSE06": 0.06, "DD-r²SCAN": 0.0, "HISS": 0.0}, {"member": "Mg_Zn–W_In", "note": "It lies on site 2 of In's 2 kinds (6 O at a mean 2.19 Å in the crystal). Its own record has further notes. DD-r²SCAN's, HISS's and r²SCAN's rest on an extended curve.", "HSE06": 0.02, "DD-r²SCAN": 0.02, "HISS": 0.02, "r²SCAN": 0.09}, {"member": "Ga_Zn–W_In", "note": "It lies on site 1 of In's 2 kinds (6 O at a mean 2.19 Å in the crystal). Its own record has further notes. HSE06's, DD-r²SCAN's, HISS's and r²SCAN's rest on an extended curve.", "HSE06": 0.02, "DD-r²SCAN": 0.01, "HISS": 0.01, "r²SCAN": 0.08}, {"member": "Sn_Ga–W_In", "note": "It lies on site 1 of In's 2 kinds (6 O at a mean 2.19 Å in the crystal). Its own record has further notes. HSE06's, DD-r²SCAN's, HISS's and r²SCAN's rest on an extended curve.", "HSE06": 0.02, "DD-r²SCAN": 0.02, "HISS": 0.01, "r²SCAN": 0.06}]}, {"quantity": "the classical barrier to capturing a hole, in eV, where the level is in the gap and the curves give one under 2.5", "methods_and_checks": ["DFT, in supercells of 120 to 224 sites, with the screened hybrid HSE06, r²SCAN with 1/ε∞ of exact exchange (DD-r²SCAN), the middle-range hybrid HISS and plain r²SCAN. Each has its own band edges and its own curves, along the line between the two charges' minima. A small v is a vacancy. These missed their lab check: half of 16 in HSE06 were 0.12 to 2.3 eV where the measured activation energy is under 0.09, so a high one doesn't show that the real capture is slow."], "members": [{"member": "W_In", "note": "It lies on site 2 of In's 2 kinds (6 O at a mean 2.19 Å in the crystal).", "r²SCAN": 0.05}, {"member": "W_In–H_i", "note": "It lies on site 1 of In's 2 kinds (6 O at a mean 2.19 Å in the crystal). Its own record has further notes. DD-r²SCAN's and HISS's rest on an extended curve."}, {"member": "F_O–W_In", "note": "It lies on site 1 of In's 2 kinds (6 O at a mean 2.19 Å in the crystal) and site 2 of O's 4 kinds (1 Ga and 3 In at a mean 2.15 Å in the crystal). Its own record has further notes."}, {"member": "Mg_Zn–W_In", "note": "It lies on site 2 of In's 2 kinds (6 O at a mean 2.19 Å in the crystal). Its own record has further notes.", "r²SCAN": 0.05}, {"member": "Ga_Zn–W_In", "note": "It lies on site 1 of In's 2 kinds (6 O at a mean 2.19 Å in the crystal). Its own record has further notes. HSE06's, DD-r²SCAN's and HISS's rest on an extended curve."}, {"member": "Sn_Ga–W_In", "note": "It lies on site 1 of In's 2 kinds (6 O at a mean 2.19 Å in the crystal). Its own record has further notes. HSE06's and HISS's rest on an extended curve."}]}]}